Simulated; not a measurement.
{"material": "amorphous SiO₂/largely crystalline HfO₂ with an oxide layer of 50% Ce and 50% Dy", "family": "dipole layers between amorphous silica and largely crystalline hafnia", "design": {"dopant": "Ce", "codopant": "Dy", "share": 50}, "added_cations_1e14_per_cm2": {"Ce": 3.63, "Dy": 3.63}, "method": "Learned potentials made this structure. NEP89 quenched the two films, and PET-MAD relaxed them, and then, with every mass set to 25 u, melted the middle of the stack at 5000 K, held it at 3200 K for 4.5 ps, cooled it to 1400 K in 9 ps and then to 100 K, and relaxed it. r²SCAN in our DFT code at 500 eV (PAW, Γ point, dipole correction) then relaxed it for up to 12 steps, towards 0.12 eV/Å. Atoms tagged 0 stayed where the potentials put them, and those tagged 2 moved as one body. The undoped stacks' and crystalline oxides' values were calculated beforehand in our DFT code, with the same PAW files. A threshold shift is the vacuum step of a blank, which is the same stack with a layer of HfO₂, less this stack's. The learned potential is poor for open 4f shells, so it melted Y in place of Dy, and only the DFT relaxation tells the two apart. There Dy is trivalent, with its 4f electrons held in the core, so their levels are left out of the gap.", "check_against_measurements": "This method missed its check: for six elements, differences between mean shifts were 0.32 V off, where 0.25 was allowed and predicting no change gives 0.44. That supports a large change's direction, and not its size. The other quantities are unchecked. No measured shift was compared for Ce. Measured with Dy alone, in other stacks: about −0.25 V from a 1 nm cap, of which an unknown share reached the interface (Van Elshocht et al., Journal of Vacuum Science and Technology B 27, 209, 2009).", "limits": "There is no silicon channel, gate metal or fixed charge, and the layer was put at the interface by hand. The potentials have no explicit long-range electrostatics. PET-MAD's energies favour large dipoles more than r²SCAN's do, so it probably exaggerates differences between layers. The slab's free faces can set its gap. The melt's height is fixed by an assumed volume for each oxide, which the added thickness mostly repeats.", "note": "This is one small glass. Its step scatters from glass to glass by 0.6 to 1.2 V, depending on the layer, so only the mean of many is a prediction. A state's shares are as our DFT code divides it among the atoms, and another division would give other shares.", "caution": "Some of these results are doubtful; see the notes after them.", "zero_of_the_shifts": "The blank only adds HfO₂ to HfO₂, which should shift nothing, yet its vacuum step lies 0.26 ± 0.05 V from that of the stack with no layer, for an unknown cause. So the zero of these shifts is unsure by about that much, and those from the blank were mostly more negative than the measured ones.", "threshold_shift_of_all_cells_V": {"mean": -0.493, "standard_error": 0.064, "cells": 121, "mean_from_the_stack_with_no_layer": -0.224}, "r2SCAN": {"vacuum_step_hafnia_less_silica_eV": -0.917, "slab_gap_eV": 1.371, "highest_filled_state_shares": {"O": 0.94, "Si": 0.02, "Hf": 0.02, "Dy": 0.02, "Ce": 0.01}, "lowest_empty_state_shares": {"O": 0.03, "Si": 0.0, "Hf": 0.0, "Dy": 0.0, "Ce": 0.97}, "threshold_shift_V": -0.11, "largest_force_left_eV_per_angstrom": 0.051, "dopants": {"Ce": {"effective_coordination_number": 4.58, "oxygen_bond_angstrom": 2.192, "share_of_its_oxygens_on_Si": 0.32, "share_of_its_oxygens_on_Hf": 0.58}, "Dy": {"effective_coordination_number": 5.4, "oxygen_bond_angstrom": 2.252, "share_of_its_oxygens_on_Si": 0.35, "share_of_its_oxygens_on_Hf": 0.5}}, "Si_O_Si_bridges": 42, "oxygens_on_one_Si": 12, "O_O_bonds": 0}, "structure_from_the_learned_potentials": {"cell_angstrom": [10.5, 10.5, 30.0], "elements": "O Si O Si O O O O O O Si O Si O O O O Si O Si O O O Si O O Si O O O O Si Si Si O O Si O Si O O O O O O O Si Si Si O Si O Si Si O Si O O O O Si O Si Si O O O O O O Si O O Hf O O O O O O O Hf O O Hf O O Hf Hf Hf Hf O O O O O Hf O O O O O Hf O Hf Hf Hf O Hf O Hf Hf O O O Hf O Hf Hf O O O O Hf O O O O O O Hf O O Hf O O Hf O O Hf Hf O O O O Dy O Dy O Dy Dy O Ce O O Ce O O Ce O O Ce O O O O", "tags": "1000110001011011010110111001100111110001110011100010011110000100000001001121121222111222111222112121122121211221121121122122122221122211211222111111111111111111111111", "positions_angstrom": [[1.574, 3.521, 10.234], [8.499, 0.38, 6.703], [6.005, 5.307, 8.296], [9.253, 5.872, 7.238], [8.376, 3.795, 12.45], [6.823, 3.766, 10.35], [2.183, 1.842, 8.484], [8.112, 10.235, 8.146], [0.698, 2.908, 6.564], [6.289, 8.969, 9.585], [9.8, 2.844, 7.411], [0.209, 6.438, 10.652], [1.037, 2.106, 9.595], [5.594, 0.103, 7.677], [10.462, 4.715, 13.852], [6.546, 1.911, 12.265], [1.512, 9.627, 8.153], [6.718, 8.379, 11.037], [10.091, 1.973, 8.747], [9.468, 7.362, 10.011], [4.258, 4.038, 9.871], [7.318, 10.379, 5.691], [8.961, 0.816, 11.778], [3.049, 3.846, 10.936], [6.865, 0.97, 10.011], [7.854, 5.862, 6.406], [1.434, 7.113, 6.389], [0.549, 10.3, 13.146], [2.551, 8.137, 10.125], [1.994, 0.681, 6.124], [9.397, 4.352, 7.777], [1.929, 9.348, 13.297], [0.03, 0.994, 12.142], [9.773, 6.205, 17.14], [5.991, 6.593, 14.763], [6.914, 9.724, 11.99], [5.011, 2.874, 6.488], [5.503, 6.865, 6.188], [4.252, 7.87, 6.196], [8.107, 7.535, 10.866], [1.587, 8.023, 12.41], [0.916, 1.014, 10.788], [9.069, 6.907, 8.502], [4.816, 9.271, 5.48], [10.4, 8.718, 10.263], [2.925, 5.17, 11.902], [6.869, 3.536, 11.978], [2.5, 8.381, 8.544], [2.096, 2.129, 6.88], [8.59, 2.023, 6.681], [1.139, 7.793, 10.892], [5.71, 4.23, 5.907], [5.738, 3.947, 9.172], [9.515, 3.469, 13.58], [0.175, 2.433, 12.874], [7.381, 0.706, 11.532], [8.953, 2.713, 14.854], [1.685, 7.072, 8.008], [0.053, 6.23, 6.27], [9.991, 10.393, 6.397], [1.025, 9.971, 6.622], [5.732, 4.351, 12.75], [6.66, 10.376, 8.859], [6.28, 5.552, 6.694], [3.852, 8.416, 7.663], [5.303, 1.534, 5.606], [3.381, 3.003, 6.454], [5.571, 2.79, 8.033], [1.128, 8.597, 5.794], [8.94, 7.63, 16.888], [5.718, 0.02, 6.054], [2.946, 6.941, 5.703], [1.108, 5.274, 20.844], [5.971, 1.601, 16.785], [6.352, 9.209, 22.7], [9.74, 3.235, 18.958], [0.687, 0.726, 16.105], [6.35, 3.963, 22.701], [6.152, 5.224, 18.291], [8.103, 3.636, 24.512], [8.102, 8.888, 24.513], [4.6, 5.077, 22.995], [1.779, 8.709, 14.798], [1.058, 2.559, 20.573], [7.758, 4.008, 19.117], [9.851, 9.211, 22.697], [1.109, 1.194, 24.46], [8.101, 10.326, 22.987], [1.169, 4.021, 19.098], [2.699, 1.226, 20.41], [4.486, 4.244, 18.884], [9.854, 1.236, 22.506], [4.603, 1.194, 24.459], [2.848, 3.964, 22.702], [3.964, 7.784, 16.91], [2.77, 5.446, 18.656], [4.603, 10.324, 22.988], [1.289, 7.797, 20.417], [1.099, 3.634, 24.52], [1.044, 0.05, 20.892], [3.299, 10.088, 13.075], [6.352, 6.487, 22.51], [2.851, 7.74, 24.092], [3.013, 5.923, 14.654], [2.851, 2.488, 24.087], [0.854, 9.315, 19.194], [9.852, 2.49, 24.088], [8.046, 2.59, 20.634], [9.777, 1.589, 20.404], [1.097, 8.888, 24.514], [1.101, 5.075, 22.994], [9.98, 6.615, 20.434], [4.56, 0.455, 20.852], [2.854, 1.241, 22.5], [6.357, 8.297, 17.962], [2.968, 6.61, 20.388], [4.597, 3.634, 24.516], [2.277, 7.204, 16.043], [4.528, 9.226, 18.194], [9.854, 3.96, 22.701], [8.094, 1.198, 24.457], [6.139, 0.288, 18.624], [1.108, 6.447, 24.464], [1.1, 10.327, 22.986], [8.068, 0.048, 20.731], [2.856, 6.49, 22.507], [2.85, 9.215, 22.705], [9.851, 6.486, 22.51], [8.103, 6.446, 24.465], [2.924, 2.399, 14.791], [6.411, 1.273, 20.428], [6.35, 1.237, 22.501], [4.603, 8.884, 24.513], [6.352, 7.738, 24.092], [10.469, 5.85, 18.598], [8.364, 5.379, 20.567], [9.852, 7.743, 24.089], [4.36, 5.148, 20.773], [7.554, 2.528, 17.646], [6.349, 2.489, 24.085], [8.103, 5.076, 22.992], [4.602, 6.444, 24.469], [5.86, 3.056, 19.715], [2.62, 10.471, 18.798], [0.534, 6.191, 16.143], [1.961, 4.094, 13.698], [1.109, 8.566, 17.344], [4.404, 1.429, 13.446], [5.6, 7.451, 11.681], [8.054, 9.563, 18.537], [9.58, 2.224, 16.81], [8.534, 5.132, 17.146], [10.189, 9.486, 15.771], [10.002, 0.401, 18.756], [3.0, 2.782, 19.126], [2.663, 1.731, 16.786], [3.982, 8.136, 19.749], [9.49, 8.328, 19.57], [4.679, 6.21, 13.117], [4.316, 0.26, 16.761], [8.542, 10.472, 16.513], [6.645, 6.611, 16.693], [4.63, 3.035, 17.122], [1.15, 3.248, 17.187], [3.274, 2.691, 12.046], [5.962, 1.495, 14.906]]}, "structure_after_r2SCAN": {"cell_angstrom": [10.5, 10.5, 30.0], "elements": "O Si O Si O O O O O O Si O Si O O O O Si O Si O O O Si O O Si O O O O Si Si Si O O Si O Si O O O O O O O Si Si Si O Si O Si Si O Si O O O O Si O Si Si O O O O O O Si O O Hf O O O O O O O Hf O O Hf O O Hf Hf Hf Hf O O O O O Hf O O O O O Hf O Hf Hf Hf O Hf O Hf Hf O O O Hf O Hf Hf O O O O Hf O O O O O O Hf O O Hf O O Hf O O Hf Hf O O O O Dy O Dy O Dy Dy O Ce O O Ce O O Ce O O Ce O O O O", "tags": "1000110001011011010110111001100111110001110011100010011110000100000001001121121222111222111222112121122121211221121121122122122221122211211222111111111111111111111111", "positions_angstrom": [[1.551, 3.601, 10.158], [8.499, 0.38, 6.703], [6.005, 5.307, 8.296], [9.253, 5.872, 7.238], [8.204, 3.89, 12.506], [6.774, 3.765, 10.382], [2.183, 1.842, 8.484], [8.112, 10.235, 8.146], [0.698, 2.908, 6.564], [6.294, 8.973, 9.591], [9.8, 2.844, 7.411], [0.194, 6.511, 10.688], [1.03, 2.151, 9.588], [5.594, 0.103, 7.677], [10.299, 4.89, 13.814], [6.406, 1.936, 12.29], [1.512, 9.627, 8.153], [6.71, 8.4, 11.052], [10.091, 1.973, 8.747], [9.446, 7.391, 10.008], [4.242, 4.079, 9.856], [7.318, 10.379, 5.691], [8.854, 0.961, 11.761], [3.005, 3.944, 10.897], [6.795, 0.988, 10.004], [7.854, 5.862, 6.406], [1.434, 7.113, 6.389], [0.366, 10.447, 13.171], [2.521, 8.174, 10.133], [1.994, 0.681, 6.124], [9.397, 4.352, 7.777], [1.709, 9.484, 13.384], [-0.09, 1.151, 12.152], [9.373, 6.414, 17.175], [5.724, 6.788, 14.763], [6.914, 9.75, 11.996], [5.011, 2.874, 6.488], [5.503, 6.865, 6.188], [4.252, 7.87, 6.196], [8.092, 7.548, 10.878], [1.49, 8.201, 12.407], [0.863, 1.131, 10.841], [9.069, 6.907, 8.502], [4.816, 9.271, 5.48], [10.351, 8.775, 10.212], [2.848, 5.305, 11.823], [6.721, 3.569, 12.016], [2.5, 8.381, 8.544], [2.096, 2.129, 6.88], [8.59, 2.023, 6.681], [1.092, 7.893, 10.89], [5.71, 4.23, 5.907], [5.738, 3.947, 9.172], [9.366, 3.619, 13.617], [0.026, 2.588, 12.889], [7.278, 0.765, 11.538], [8.818, 2.896, 14.91], [1.685, 7.072, 8.008], [0.053, 6.23, 6.27], [9.991, 10.393, 6.397], [1.025, 9.971, 6.622], [5.556, 4.4, 12.736], [6.66, 10.376, 8.859], [6.28, 5.552, 6.694], [3.852, 8.416, 7.663], [5.303, 1.534, 5.606], [3.381, 3.003, 6.454], [5.571, 2.79, 8.033], [1.128, 8.597, 5.794], [8.53, 7.828, 16.895], [5.718, 0.02, 6.054], [2.946, 6.941, 5.703], [0.668, 5.541, 20.884], [5.544, 1.883, 16.886], [5.893, 9.48, 22.75], [9.311, 3.481, 19.023], [0.347, 0.886, 16.17], [5.891, 4.233, 22.752], [5.737, 5.484, 18.341], [7.644, 3.907, 24.563], [7.643, 9.158, 24.564], [4.141, 5.347, 23.045], [1.428, 8.796, 14.841], [0.623, 2.811, 20.631], [7.336, 4.245, 19.185], [9.392, 9.481, 22.747], [0.65, 1.464, 24.51], [7.642, 10.596, 23.037], [0.738, 4.26, 19.165], [2.263, 1.474, 20.458], [4.055, 4.508, 18.95], [9.395, 1.506, 22.556], [4.144, 1.464, 24.51], [2.389, 4.234, 22.752], [3.563, 8.022, 16.922], [2.338, 5.72, 18.676], [4.143, 10.594, 23.038], [0.853, 8.062, 20.444], [0.64, 3.904, 24.57], [0.602, 0.301, 20.929], [3.095, 10.225, 13.284], [5.892, 6.757, 22.561], [2.392, 8.01, 24.142], [2.749, 6.078, 14.666], [2.391, 2.758, 24.137], [0.433, 9.573, 19.223], [9.392, 2.76, 24.138], [7.604, 2.847, 20.702], [9.339, 1.848, 20.466], [0.638, 9.158, 24.564], [0.642, 5.345, 23.045], [9.544, 6.878, 20.479], [4.113, 0.708, 20.901], [2.394, 1.511, 22.55], [5.954, 8.55, 17.963], [2.522, 6.872, 20.433], [4.138, 3.905, 24.566], [1.93, 7.287, 16.075], [4.107, 9.47, 18.206], [9.395, 4.23, 22.751], [7.635, 1.468, 24.508], [5.697, 0.526, 18.672], [0.648, 6.717, 24.514], [0.641, 10.597, 23.037], [7.628, 0.314, 20.76], [2.397, 6.76, 22.558], [2.39, 9.485, 22.755], [9.392, 6.756, 22.56], [7.644, 6.716, 24.516], [2.649, 2.606, 14.79], [5.965, 1.526, 20.487], [5.89, 1.507, 22.552], [4.143, 9.154, 24.564], [5.893, 8.008, 24.142], [10.044, 6.096, 18.643], [7.929, 5.645, 20.589], [9.392, 8.013, 24.14], [3.908, 5.409, 20.816], [7.168, 2.729, 17.724], [5.89, 2.759, 24.135], [7.644, 5.346, 23.043], [4.142, 6.714, 24.52], [5.428, 3.303, 19.75], [2.198, 10.722, 18.826], [0.129, 6.386, 16.17], [1.785, 4.257, 13.612], [0.691, 8.764, 17.376], [4.177, 1.595, 13.553], [5.574, 7.491, 11.704], [7.643, 9.844, 18.581], [9.205, 2.354, 16.916], [8.112, 5.362, 17.186], [9.849, 9.629, 15.801], [9.585, 0.672, 18.802], [2.585, 3.048, 19.204], [2.247, 1.97, 16.816], [3.548, 8.38, 19.758], [9.061, 8.58, 19.584], [4.528, 6.303, 13.117], [3.911, 0.519, 16.774], [8.226, 10.649, 16.552], [6.299, 6.842, 16.764], [4.201, 3.314, 17.171], [0.726, 3.438, 17.269], [3.155, 2.826, 12.052], [5.712, 1.773, 15.015]]}, "notes_on_the_results": {"known_limit": "Where our DFT code holds a lanthanide's 4f shell in the core, it uses pslibrary's PAW files with an added f projector. That projector was set by agreement with VASP, so a repeat in VASP isn't wholly independent. "}, "run_times": ["melt and quench of 2 cells with the learned potential PET-MAD, 64 runs (166 atoms): 2,069 to 6,482 s each on 4 vCPUs (AMD EPYC, Intel Xeon).", "r²SCAN relaxation in our DFT code, 128 runs (166 atoms): 449 to 12,205 s each on 16 vCPUs (AMD EPYC, Intel Xeon).", "HSE06 single point in our DFT code, 3 runs (166 atoms): 586 to 864 s each on 16 vCPUs (AMD EPYC, Intel Xeon)."]}